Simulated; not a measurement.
{"formula": "Zn4TeSe3", "space_group": "P-43m", "property": "dielectric response", "method": {"name": "r²SCAN perturbation theory for the field, and r²SCAN+rVV10 finite displacements for the vibrations, at 0 K", "program": "dft", "known_error": "In our tests against measurements, in r²SCAN, electronic permittivities of main-group and closed-shell compounds were typically 4% too high (65 crystals), and static ones under 20 were 4% off (85, mostly measured at room temperature)."}, "notes": ["The indices and the reflectance, at normal incidence, hold well below the gap and above the vibrations, and the polarisability is by Clausius and Mossotti's relation.", "Tensors have x along a and y in the plane of a and b, and a Born tensor is that of the atom at its site's listed position, with a row for each direction of the field.", "The listed frequencies are harmonic, at Γ and transverse, with each degenerate set given once. Stability away from Γ wasn't calculated.", "The static permittivity is for a cell that keeps its shape, so it leaves out any part from a piezoelectric strain.", "The values leave out spin–orbit coupling.", "The remaining notes are on the crystal's structure and ground state.", "The gap in r²SCAN+rVV10 is typically 20 to 30% too narrow, by our tests.", "With spin–orbit coupling a gap in r²SCAN+rVV10 is usually too narrow, so it needn't be nearer the real one than the gap without."], "structure": {"cell": {"a": 5.754}, "sites": [["Zn", "4e", 0.2591, 0.2591, 0.2591], ["Te", "1a", 0, 0, 0], ["Se", "3c", 0, 0.5, 0.5]], "relaxed_in": "r²SCAN+rVV10", "starting_structure": "an ordered model of a disordered alloy, made by putting other elements into a structure from the Materials Project or the Crystallography Open Database and relaxing it with the learned potential PET-OMat"}, "values": {"static_permittivity": 9.73, "electronic_permittivity": 6.81, "ionic_permittivity": 2.92, "refractive_index": 2.61, "principal_refractive_indices": [2.61, 2.61, 2.61], "birefringence": 0.0, "reflectance_below_the_gap": 0.199, "electronic_polarisability_Å3_per_formula_unit": 30.0, "static_permittivity_tensor": [[9.73, 0, 0], [0, 9.73, 0], [0, 0, 9.73]], "electronic_permittivity_tensor": [[6.81, 0, 0], [0, 6.81, 0], [0, 0, 6.81]], "born_charges_e": [{"site": "Zn", "mean": 2.04, "tensor": [[2.04, -0.03, -0.03], [-0.03, 2.04, -0.03], [-0.03, -0.03, 2.04]]}, {"site": "Te", "mean": -1.72}, {"site": "Se", "mean": -2.15, "tensor": [[-2.27, 0, 0], [0, -2.08, 0], [0, 0, -2.08]]}], "infrared_active_frequencies_cm-1": [65, 183, 201, 201], "permittivity_that_each_adds": [0.0, 0.08, 2.33, 0.5], "other_optical_frequencies_cm-1": [65, 193, 202, 206], "highest_polar_longitudinal_frequency_cm-1": 240}, "ground_state": {"method": "r²SCAN+rVV10", "program": "dft", "energy_above_hull_meV_per_atom": 20, "magnetic_order": "none"}, "notes_on_the_results": {"notes": ["Of the 2.92 that the ions add to the mean permittivity, 2.33 comes from the vibration at 201 cm⁻¹ (kinetic energy 54% Zn and 37% Se) and 0.50 from that at 201 cm⁻¹ (47% Se, 43% Zn and 10% Te). The polar vibrations' mean frequency, weighted by what each adds and taken over inverse squares, is 201 cm⁻¹.", "The lowest optical vibration's kinetic energy is 53% Zn, 29% Te and 18% Se, and the highest one's 63% Se and 37% Zn."]}, "run_times": {"this_property": ["r²SCAN+rVV10 finite-difference Γ-point phonons with their ground state (8 atoms, 5×5×5 k-mesh): 26 s on 16 vCPUs (AMD EPYC).", "r²SCAN DFPT permittivity and Born charges with their ground state (8 atoms, 5×5×5 k-mesh, 7×7×7 k-mesh for the density and further k-points of its own for the field's response): 69 s on 4 vCPUs (AMD EPYC).", "Together these used 12 vCPU-minutes."]}}